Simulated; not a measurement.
{"property": "hyperfine couplings of a paramagnetic defect, as ESR and ENDOR would see them", "host": "β-Ga₂O₃", "formula": "Ga2O3", "defect": "Al on a site of Ga next to Fe on a site of Ga", "symbol": "Al_Ga–Fe_Ga", "charge": -1, "spin_S": "2", "method": "HSE06 in the plane-wave PAW program VASP 6.6.1 (a patched build), in a supercell at a fixed spin. The starting structure and the spin came from an earlier search over sites, shapes and spins, in r²SCAN and HSE06 in our DFT code.", "no_result": "Its calculation didn't finish. So it has no couplings here, which says nothing of the real defect's.", "run_times": ["an HSE06 relaxation and hyperfine couplings in VASP, with no result as it passed its time limit: 60,004 s on 32 vCPUs (AMD EPYC)."]}